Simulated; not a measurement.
{"formula": "Sr6MgZn2", "space_group": "Immm", "property": "Bader charges", "method": {"name": "r²SCAN, with Bader's analysis of the density", "program": "our DFT code", "known_error": "In our tests on over 100 crystals, our DFT code's and VASP's mean charges of an element differed by 0.01 e in the median, and by about 0.3 e at most, in perchlorates, where our DFT code's match a calculation with all the electrons."}, "notes": ["Sites are numbered by element in the order of the structure's list, and are given only where an element's atoms differ by 0.05 e or more.", "A Bader charge is not an oxidation state: in a salt it's usually smaller, and in an alloy it also counts how the atoms share the space.", "Our own script averages the atoms' charges, and gives any maximum of the density on a bond between two like atoms of a non-metal or metalloid to those atoms.", "Electrons between the atoms, as in an electride, count as an atom's unless the density has a maximum there.", "The remaining notes are on the crystal's structure and ground state.", "r²SCAN can give a metal moments that are too large, or that the real one lacks, and can choose the wrong order."], "caution": "The crystal's structure or ground state is in some doubt; see the notes after the results.", "values": {"mean_charges_e": {"Sr": 0.98, "Mg": -1.96, "Zn": -1.95}, "charges_of_unlike_sites_e": {"Sr1": 0.82, "Sr2": 1.03, "Sr3": 1.08, "Mg1": -1.58, "Mg2": -2.35, "Zn1": -2.11, "Zn2": -1.79}, "mean_basin_volumes_Å3": {"Sr": 31.6, "Mg": 70.7, "Zn": 52.2}}, "structure": {"cell": {"a": 10.828, "b": 11.301, "c": 11.927}, "sites": [["Sr", "8l", 0, 0.1904, 0.2441], ["Sr", "8m", 0.3167, 0, 0.3328], ["Sr", "8n", 0.2831, 0.1798, 0], ["Mg", "2a", 0, 0, 0], ["Mg", "2c", 0.5, 0.5, 0], ["Zn", "4g", 0, 0.322, 0], ["Zn", "4j", 0.5, 0, 0.1084]], "relaxed_in": "r²SCAN", "starting_structure": "a calculated one from the Alexandria database"}, "ground_state": {"method": "r²SCAN", "program": "our DFT code", "energy_above_hull_meV_per_atom": 19, "magnetic_order": "ferromagnetic", "kind_of_order_is_decided_in_this_method": false}, "notes_on_the_results": {"notes": ["The remaining notes are on the crystal's structure and ground state.", "The magnetic order is undecided, since the lowest states are too close to rank with confidence."]}, "run_times": {"this_property": ["Our DFT code, r²SCAN single point with Bader charges, 2 runs (18 atoms, 192 k-points, spin-polarised): 9.4 to 19 min each on 16 vCPUs (Intel Xeon)."]}}